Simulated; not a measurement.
{"formula": "LiCdScBr6", "space_group": "P-31c", "property": "refractive index and optical absorption", "method": {"name": "r²SCAN+rVV10 by independent particles, moved to HSE06's gap, without excitons, local fields, phonons or spin–orbit coupling", "program": "dft", "known_error": "In our tests on 54 crystals with direct gaps over 1.2 eV, it missed the refractive index measured below the gap by 3% on average, while Abbe numbers were about a quarter too high, and absorption near the edge was often only half the measured."}, "notes": ["The onsets rest on HSE06's gap, which is too narrow in such halides, and leave out excitons, which lower a real edge and so take back part of that error. In our tests on five, that gap lay from 1.5 eV under the measured edge of absorption to 0.3 above it.", "The remaining notes are on the crystal's structure and ground state.", "The gap of a halide in r²SCAN+rVV10 is typically 25 to 35% too narrow, by our tests."], "caution": "Some of these results are doubtful; see the notes after them.", "values": {"refractive_index_at_long_wavelengths": 1.98, "electronic_permittivity": 3.91, "refractive_index_at_589_nm": 2.04, "refractive_index_at_589_nm_by_polarisation": {"across c": 2.05, "along c": 2.03}, "birefringence_at_long_wavelengths": 0.018, "birefringence_at_589_nm": 0.02, "abbe_number": 21, "onset_of_direct_absorption_at_1_per_μm_eV": 4.23, "onset_above_band_gap_eV": 0.11, "onset_of_direct_absorption_at_10_per_μm_eV": 4.34, "direct_absorption_at_589_nm_per_μm": 0, "efficiency_of_an_ideal_solar_cell_0.5_μm_thick_by_direct_absorption_percent": 0.0}, "structure": {"cell": {"a": 6.757, "c": 12.344}, "sites": [["Li", "2b", 0, 0, 0], ["Cd", "2c", "1/3", "2/3", 0.25], ["Sc", "2d", "2/3", "1/3", 0.25], ["Br", "12i", 0.0133, 0.348, 0.6251]], "relaxed_in": "r²SCAN+rVV10", "starting_structure": "a calculated one from the Alexandria database"}, "ground_state": {"method": "r²SCAN+rVV10", "program": "dft", "energy_above_hull_meV_per_atom": 32, "magnetic_order": "none"}, "notes_on_the_results": {"notes": ["Every transition is moved up by 0.90 eV, which makes the least direct gap 4.13 eV, as in HSE06. That is also its band gap.", "The transition across r²SCAN+rVV10's least direct gap, at Γ, is forbidden or nearly so: its Kane energy 2|p|²/m is under 0.01 eV. The first transition at that point whose mean Kane energy is 1 eV or more lies 0.31 eV higher.", "Up to 11 eV, the mean ε₂, smoothed by 0.1 eV, has peaks of 3.4 at 4.6 eV, 3.0 at 5.4 eV, 3.8 at 6.7 eV and 4.6 at 8.9 eV.", "Spin–orbit coupling, which is left out, narrows the least direct gap by 0.12 eV, and may move the onsets by as much."]}, "run_times": {"this_property": ["HSE06 single point with band energies (18 atoms, 12 k-points, bands at 4 k-points): 27 s on 16 vCPUs (Intel Xeon).", "r²SCAN+rVV10 single point with independent-particle optics (18 atoms, 48 k-points, 174 bands, k·p interpolation between the k-points): 1.9 min on 4 vCPUs (Intel Xeon).", "r²SCAN+rVV10 single point with independent-particle optics (18 atoms, 48 k-points, 1 k-point for the optics, 48 empty bands): 47 s on 4 vCPUs (Intel Xeon).", "Together these used 18 vCPU-minutes."]}}